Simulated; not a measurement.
{"series": "one dangling bond's passivants (at H119, a dangling bond on Si, backed by three Si (a centre of the Pb family)) in a stack of Si₂N₂O on Si(001), by the passivant", "what_changes": "the passivant", "about": "These values are gathered from the members' own records, and the series may have further members that aren't given here. A pair of members is compared in the methods that have both. The methods disagree on it if two put it in opposite orders, each by more than any stated margin, and it's otherwise too close to tell if one is within that margin. Signs are counted likewise. A percentage is null where the mean size is within the margin. Agreement between methods doesn't show that they're right.", "quantities": [{"quantity": "the binding energy against the free atoms or radicals, in eV, with the Fermi level at mid-gap in Si", "methods_and_checks": ["Plane-wave PAW DFT, with waves that fade out about a cutoff of 510 eV and end at 561, the one k-point (¼, ¼, ¼) and 0.01 eV of Gaussian smearing. The meta-GGA r²SCAN and the screened hybrid HSE06 each relaxed all the atoms, at a fixed lattice. The learned potential PET-MAD proposed the forms. Each defect is in its lowest held charge, and a group such as OH is whole unless a note says otherwise. A layer's band edges are calculated apart, in the same functional on a k-mesh, and lined up by the potential at its inner atoms. They are the bulk material's, and lack a thin layer's confinement, though a monolayer's are those of the lone sheet. A crystal's have r²SCAN's shift from spin–orbit coupling, which nothing else has, and a glass's lie in the tails of its bands. Against 10 measured activation energies of H₂'s reaction with dangling bonds and of the H's loss, with zero-point terms, HSE06 was 0.35 eV off on average (16% of their size). That missed our marks, but beat predicting no change between like cases. The others' mean misses were: HISS 0.36 eV (17%), r²SCAN 0.39 eV (18%). At the Si and Ge of a channel, its barriers counted from H₂ in the gas were on average 0.33 eV too low (21%), and its energies to free an H atom 0.48 eV too high (18%). Some of the measured barriers count from H₂ dissolved in the oxide, which could move that first error by 0.1 eV (6%) either way. Those are all in Si, SiGe, SiC or SiO₂, and no other material's, passivant's or step's energy was checked. r²SCAN's anharmonic X–H stretches were on average 2.6% from 12 measured ones, some of them on free surfaces. That failed our check, as it did no better between like cases than predicting no change. Against 10 measured levels of dangling bonds at Si and SiC under SiO₂, HSE06 was 0.58 eV off on average (28% of the gap). That failed our check, as it did no better between like cases than predicting no change. On Si its +1/0 levels were on average 0.31 eV too low (28%), and its 0/−1 levels 0.13 eV too high (12%). On SiC those of a C adatom over a second-layer C, which may not be the measured centre, were 2.01 eV too high (62%). Against 46 measured levels of main-group defects in bulk crystals, placed in the middle of such stacks' channels, HSE06 gave a value for 43, and was 0.13 eV off on average (7% of the gap). That missed our marks, but beat predicting no change between like cases. Against 24 measured levels of transition metals placed likewise, HSE06 was 0.18 eV off on average (13% of the gap). That passed our check. Against 9 measured levels in insulators, which are less surely assigned, HSE06 gave a value for 7, and was 0.54 eV off on average (8% of the insulator's calculated gap), mostly too low. That missed our marks, but beat predicting no change between like cases. Against 36 measured valence offsets at insulators, HSE06 was 0.73 eV off on average (36% of their size), mostly too low. That missed our marks, but beat predicting no change between like cases. HSE06's isotropic hyperfine couplings were a median of 22% from 9 measured ones. That missed our marks, but beat predicting no change between like cases."], "members": [{"member": "Cl", "note": "The stack was built round an H atom at this site, so a larger passivant may have less room than one that was there as the insulator grew.", "HSE06": 2.65, "HISS": 2.74, "r²SCAN": 2.78}, {"member": "F", "note": "The stack was built round an H atom at this site, so a larger passivant may have less room than one that was there as the insulator grew.", "HSE06": 5.34, "HISS": 5.48, "r²SCAN": 5.52}, {"member": "H", "HSE06": 3.23, "HISS": 3.31, "r²SCAN": 3.24}, {"member": "OH", "note": "The stack was built round an H atom at this site, so a larger passivant may have less room than one that was there as the insulator grew.", "HSE06": 4.13, "HISS": 4.24, "r²SCAN": 4.25}], "agreement": {"margin": 0.05, "all methods": {"on_each_member's_sign": {"agree": 4, "disagree": 0}, "on_each_pair's_order": {"agree": 6, "disagree": 0}}, "HISS against HSE06": {"on_each_member's_sign": {"agree": 4, "disagree": 0}, "on_each_pair's_order": {"agree": 6, "disagree": 0}, "mean_difference": 0.105, "mean_absolute_difference_as_percent_of_the_mean_size": 2.7, "mean_absolute_difference_in_changes_between_members_as_percent_of_their_mean_size": 2.2}, "r²SCAN against HSE06": {"on_each_member's_sign": {"agree": 4, "disagree": 0}, "on_each_pair's_order": {"agree": 6, "disagree": 0}, "mean_difference": 0.11, "mean_absolute_difference_as_percent_of_the_mean_size": 2.9, "mean_absolute_difference_in_changes_between_members_as_percent_of_their_mean_size": 5.8}}}, {"quantity": "the energy that passivation takes up, in eV, with atoms exchanged with their elements and the Fermi level at mid-gap in Si", "methods_and_checks": ["Plane-wave PAW DFT, with waves that fade out about a cutoff of 510 eV and end at 561, the one k-point (¼, ¼, ¼) and 0.01 eV of Gaussian smearing. The meta-GGA r²SCAN and the screened hybrid HSE06 each relaxed all the atoms, at a fixed lattice. The learned potential PET-MAD proposed the forms. Each defect is in its lowest held charge, and a group such as OH is whole unless a note says otherwise. A layer's band edges are calculated apart, in the same functional on a k-mesh, and lined up by the potential at its inner atoms. They are the bulk material's, and lack a thin layer's confinement, though a monolayer's are those of the lone sheet. A crystal's have r²SCAN's shift from spin–orbit coupling, which nothing else has, and a glass's lie in the tails of its bands. Against 10 measured activation energies of H₂'s reaction with dangling bonds and of the H's loss, with zero-point terms, HSE06 was 0.35 eV off on average (16% of their size). That missed our marks, but beat predicting no change between like cases. The others' mean misses were: HISS 0.36 eV (17%), r²SCAN 0.39 eV (18%). At the Si and Ge of a channel, its barriers counted from H₂ in the gas were on average 0.33 eV too low (21%), and its energies to free an H atom 0.48 eV too high (18%). Some of the measured barriers count from H₂ dissolved in the oxide, which could move that first error by 0.1 eV (6%) either way. Those are all in Si, SiGe, SiC or SiO₂, and no other material's, passivant's or step's energy was checked. r²SCAN's anharmonic X–H stretches were on average 2.6% from 12 measured ones, some of them on free surfaces. That failed our check, as it did no better between like cases than predicting no change. Against 10 measured levels of dangling bonds at Si and SiC under SiO₂, HSE06 was 0.58 eV off on average (28% of the gap). That failed our check, as it did no better between like cases than predicting no change. On Si its +1/0 levels were on average 0.31 eV too low (28%), and its 0/−1 levels 0.13 eV too high (12%). On SiC those of a C adatom over a second-layer C, which may not be the measured centre, were 2.01 eV too high (62%). Against 46 measured levels of main-group defects in bulk crystals, placed in the middle of such stacks' channels, HSE06 gave a value for 43, and was 0.13 eV off on average (7% of the gap). That missed our marks, but beat predicting no change between like cases. Against 24 measured levels of transition metals placed likewise, HSE06 was 0.18 eV off on average (13% of the gap). That passed our check. Against 9 measured levels in insulators, which are less surely assigned, HSE06 gave a value for 7, and was 0.54 eV off on average (8% of the insulator's calculated gap), mostly too low. That missed our marks, but beat predicting no change between like cases. Against 36 measured valence offsets at insulators, HSE06 was 0.73 eV off on average (36% of their size), mostly too low. That missed our marks, but beat predicting no change between like cases. HSE06's isotropic hyperfine couplings were a median of 22% from 9 measured ones. That missed our marks, but beat predicting no change between like cases."], "members": [{"member": "Cl", "note": "The stack was built round an H atom at this site, so a larger passivant may have less room than one that was there as the insulator grew.", "HSE06": -1.35, "HISS": -1.54, "r²SCAN": -1.48}, {"member": "F", "note": "The stack was built round an H atom at this site, so a larger passivant may have less room than one that was there as the insulator grew.", "HSE06": -4.56, "HISS": -4.83, "r²SCAN": -4.66}, {"member": "H", "HSE06": -0.97, "HISS": -1.05, "r²SCAN": -0.91}, {"member": "N in place of the Si", "note": "At mid-gap HSE06 has the charge 0 when bare, and +1 with the passivant.", "HSE06": 0.41, "HISS": 0.38, "r²SCAN": 0.29}, {"member": "OH", "note": "The stack was built round an H atom at this site, so a larger passivant may have less room than one that was there as the insulator grew.", "HSE06": -3.74, "HISS": -4.01, "r²SCAN": -3.8}, {"member": "P in place of the Si", "HSE06": -1.02, "HISS": -1.04, "r²SCAN": -0.99}], "agreement": {"margin": 0.05, "all methods": {"on_each_member's_sign": {"agree": 6, "disagree": 0}, "on_each_pair's_order": {"agree": 14, "disagree": 0, "too_close_to_tell": 1}}, "HISS against HSE06": {"on_each_member's_sign": {"agree": 6, "disagree": 0}, "on_each_pair's_order": {"agree": 14, "disagree": 0, "too_close_to_tell": 1}, "mean_difference": -0.143, "mean_absolute_difference_as_percent_of_the_mean_size": 7.1, "mean_absolute_difference_in_changes_between_members_as_percent_of_their_mean_size": 6.2}, "r²SCAN against HSE06": {"on_each_member's_sign": {"agree": 6, "disagree": 0}, "on_each_pair's_order": {"agree": 14, "disagree": 0, "too_close_to_tell": 1}, "mean_difference": -0.0533, "mean_absolute_difference_as_percent_of_the_mean_size": 4.1, "mean_absolute_difference_in_changes_between_members_as_percent_of_their_mean_size": 4.3}}}]}